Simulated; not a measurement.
{"fragment": "(CH3)3CNH2", "formula": "C4H11N", "covered_by": "acac*, 4 in the cell, or 2.5 a nm²", "abbreviations": {"acac": "acetylacetonate, C5H7O2"}, "face": "Ru(0001)", "about": "Part of a network of reactions for the thermal atomic layer deposition of Ru on itself. The slab was cut from the crystal at rev-vdW-DF2's lattice (a = 2.711, c = 4.276 Å), and is 6.4 Å thick, with its lowest 50% of atoms held. In rev-vdW-DF2's tests of this slab with Cl, CO and an adatom, a finer k-mesh than the energies' moved an energy of adsorption by up to 0.01 eV (0.5%), a wider cell (where the site was the same) by 0.01 eV (0.6%), and more held layers by 0.07 eV (3.3%), where the percentages are of those energies' mean size.", "method": "Plane-wave PAW DFT in our DFT code. rev-vdW-DF2 made the structures and vibrations, from starts that learned potentials proposed, and r²SCAN+rVV10, optB88-vdW and RPBE are single points on those structures. optB88-vdW is close kin to rev-vdW-DF2, so their agreement shows little. RPBE has no dispersion, so it binds large fragments too weakly, to the slab and to each other. A star marks what is adsorbed. Energies are electronic, with no zero-point energy unless they say so. PET-MAD ran with D3 dispersion. The slab is Ru100, with its lowest 50 atoms held, in a cell of 1.59 nm² by 25 Å, with a dipole correction. Its k-mesh is 2×2 shifted for structures and 3×3 shifted for energies, which are extrapolated from a Gaussian smearing of 0.2 eV. Each energy had a search for lower electronic states. rev-vdW-DF2's also tested for a magnet, and the other methods have spin only where it found one. In a bond or a structure the slab's atoms are marked (s) and the layer's (l), and z is from the slab's highest atom under the layer alone. Atoms count as bonded within 1.22 times the sum of their covalent radii plus 0.1 Å, and hollows of different stacking aren't told apart. Wavenumbers are with the slab held still, so by the reduced mass the stretch of a bond to one of its atoms is too low, by up to about half where that atom is much the lighter. The layer is held still too, so the stretch of a heavy atom's bond to one of its light atoms can be several times too low. The layer's copies are spectators, and whatever the equation names is added to them. Every structure has that same count, which stay whole on the slab but are arranged anew, and its energy is taken against the layer alone, as its own search arranged it, which needn't be the lowest way. What is added can squeeze the spectators into the rest of a small cell, which can cost more than on a wide face at this coverage. Only a metal atom that is added, bare or in a complex, may bond to spectators, and not if one of its ligands is their like. Any other bond to one counts as another species, and so as another step. Whether such a layer would form, or last at a process's temperature, isn't tested here.", "the_layer_alone_in_rev-vdW-DF2": {"copies_by_their_bonds": {"C to 1 Ru (×2); O to 1 Ru (×2)": 2, "C to 1 Ru (×3); O to 1 Ru; O to 2 Ru": 1, "C to 1 Ru; H to 1 Ru (×2); O to 1 Ru (×2)": 1}}, "known_errors": ["Against 9 binding energies of H, O and small molecules on Ru, Rh and Ir, derived from measurements, the mean absolute error was 0.33 eV (29% of the mean size) in rev-vdW-DF2, 0.49 (43%) in r²SCAN+rVV10, 0.33 (29%) in optB88-vdW and 0.29 (25%) in RPBE. In rev-vdW-DF2, all of them were too strong. RPBE's error is mostly that of NH₃ and two alkanes, which it binds too weakly or not at all. In rev-vdW-DF2, 7 differences between them of over 0.2 eV (0.61 on average) were 25% off, and 100% had the right sign. So rev-vdW-DF2 missed our pass mark (0.2 eV and 25%, with differences under 50% off and 85% right in sign). Trends between faces are barely tested. No measured case had a halogen, a precursor or a large ligand, or was on Mo or a compound.", "That check is of clean faces. Among spectators only two values were checked, water's binding among O on Ru and CO's barrier to burning among O on Rh (with 0.44 of a layer, against the measured 0.5), and the mean absolute error was 0.18 eV (20% of the mean size) in rev-vdW-DF2, 0.33 (37%) in r²SCAN+rVV10, 0.18 (21%) in optB88-vdW and 0.27 (30%) in RPBE. These are too few for a pass.", "A lower arrangement may exist. A fragment that is no step's reactant has seldom had such a start.", "Of 161 random states and tops on covered faces, a search twice as long from another seed found one lower by over 0.1 eV for 29 (18%), by 1.12 eV at most, and only a higher one for 25. It found one for 1 of the 2 that had none.", "In 14 random cases with no spin in the narrower cells, VASP's r²SCAN+rVV10 gave the saddles' heights over their two ends within 0.008 eV of this program's on average (1.0% of their mean size), and 0.04 eV at worst."], "search": "The learned potential PET-MAD relaxed 56 starts, and then 64 changes to the lowest. Some were set aside, as a spectator rose out of contact with the slab (1 start). Another learned potential relaxed the lowest again. DFT relaxed 4 of the proposed structures.", "reaction": "(CH3)3CNH2(g) → (CH3)3CNH2*", "its_energy_eV": {"covered": {"rev-vdW-DF2": -0.91, "r²SCAN+rVV10": -1.08, "signs": "differ, but only by RPBE's"}, "clean": {"rev-vdW-DF2": -1.44, "r²SCAN+rVV10": -1.65, "optB88-vdW": -1.48, "RPBE": -0.3}}, "rise_from_the_clean_face_eV": {"rev-vdW-DF2": 0.52, "r²SCAN+rVV10": 0.56, "signs": "agree"}, "in_rev-vdW-DF2": {"bonded": "N to 1 Ru", "bonded_on_the_clean_face": "N to 1 Ru", "bonds_to_the_slab_Å": {"N14–Ru(s)": [2.29]}, "own_bonds_Å": {"C1–C5": 1.52, "C5–C6": 1.53, "C5–C10": 1.54, "C5–N14": 1.51}, "bader_charge_e": 0.15, "bader_charges_e": {"C1": 0.0, "C5": 0.32, "C6": 0.0, "C10": 0.01, "N14": -0.99}, "work_function_eV": {"the_layer_alone": 3.63, "with_it": 3.35}, "wavenumbers_cm-1": "71 85 126 131 158 197 251 286 306 334 376 406 437 504 583 730 859 900 915 938 999 1008 1093 1150 1176 1249 1321 1333 1343 1372 1408 1413 1436 1441 1451 1468 1553 2869 2928 2936 2943 2984 2989 3002 3021 3050 3217 3376", "to_the_nearest_spectators_Å": ["H16–O(l) 1.84", "H7–O(l) 2.06", "H7–H(l) 2.26"], "structure_Å": "C1 0.00 0.00 2.95; H2 0.94 0.04 2.36; H3 0.18 -0.67 3.80; H4 -0.79 -0.44 2.32; C5 -0.40 1.39 3.42; C6 -1.79 1.39 4.04; H7 -2.55 1.11 3.31; H8 -1.82 0.66 4.87; H9 -2.03 2.38 4.46; C10 0.61 1.89 4.48; H11 0.36 2.91 4.79; H12 0.57 1.24 5.36; H13 1.63 1.88 4.08; N14 -0.37 2.35 2.25; H15 -0.93 3.18 2.49; H16 0.61 2.69 2.20; Ru(s) -0.57 2.27 -0.03; O(l) 2.40 2.43 1.91; O(l) -3.41 0.08 1.75; H(l) -3.87 2.73 2.45"}, "notes": ["Some of the clean face's values are from a cell of another width."], "run_times": ["a search for a fragment's layers with the learned potential PET-MAD (226 atoms): 8,138 s on 16 vCPUs (AMD EPYC).", "anneals by molecular dynamics, and relaxations with a learned potential, and not DFT (156 atoms): 108 s on one shared H100.", "relaxations with a learned potential, and not DFT, 2 runs (156 to 172 atoms): 2 to 3 s each on one shared H100.", "rev-vdW-DF2 relaxation of a slab in our DFT code, 8 runs (156 to 172 atoms): 301 to 1,219 s each on 16 vCPUs (AMD EPYC).", "a run of our DFT code that needed more memory (156 atoms): 382 s on 16 vCPUs (AMD EPYC).", "rev-vdW-DF2 single point on a slab in our DFT code, with a search for lower electronic states (156 atoms): 546 s on 32 vCPUs (AMD EPYC).", "a search for a fragment's poses with the learned potential PET-MAD (116 atoms): 797 s on 16 vCPUs (AMD EPYC).", "a search for a fragment's poses among spectators with the learned potential PET-MAD (172 atoms): 1,064 s on 16 vCPUs (AMD EPYC).", "rev-vdW-DF2 single point on a slab in our DFT code, with a search for lower electronic states, 3 runs (156 to 172 atoms): 96 to 1,588 s each on 16 vCPUs (AMD EPYC).", "r²SCAN+rVV10 single point on a slab in our DFT code, with a search for lower electronic states, 2 runs (156 to 172 atoms): 498 to 575 s each on 16 vCPUs (AMD EPYC).", "optB88-vdW single point on a slab in our DFT code, with a search for lower electronic states, 2 runs (156 to 172 atoms): 174 to 202 s each on 16 vCPUs (AMD EPYC).", "RPBE single point on a slab in our DFT code, with a search for lower electronic states, 2 runs (156 to 172 atoms): 128 to 143 s each on 16 vCPUs (AMD EPYC).", "rev-vdW-DF2 force constants of an adsorbate by finite differences in our DFT code, 3 runs (172 atoms): 1,831 to 2,501 s each on 16 vCPUs (AMD EPYC)."]}